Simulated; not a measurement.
{"formula": "NaCa2ScBr8", "space_group": "P2/m", "property": "band gap", "method": {"name": "HSE06, without phonons or spin–orbit coupling, but for the values that name the coupling", "program": "dft"}, "notes": ["The change that spin–orbit coupling makes to the gap is from HSE06 made self-consistent with it.", "Coordinates of k are in the reciprocal axes of the conventional cell."], "structure": {"cell": {"a": 6.369, "b": 8.469, "c": 6.769, "beta": 90.1}, "sites": [["Na", "1a", 0, 0, 0], ["Ca", "2l", 0.5, 0.247, 0.5], ["Sc", "1b", 0, 0.5, 0], ["Br", "2m", 0.2574, 0, 0.3407], ["Br", "2n", 0.2423, 0.5, 0.3297], ["Br", "4o", 0.2357, 0.2754, 0.848]], "relaxed_in": "r²SCAN+rVV10", "starting_structure": "a calculated one from the Alexandria database"}, "values": {"band_gap_eV": 4.36, "gap_type": "indirect", "valence_top_at": "Γ", "conduction_bottom_at": "zone-boundary point k = (0.5, 0.5, −0.5)", "least_direct_gap_eV": 4.39, "least_direct_gap_at": "Γ", "band_gap_with_spin_orbit_eV": 4.21, "least_direct_gap_with_spin_orbit_eV": 4.24}, "ground_state": {"method": "r²SCAN+rVV10", "program": "dft", "energy_above_hull_meV_per_atom": 33, "band_gap_eV": 3.37, "magnetic_order": "none"}, "notes_on_the_results": {"on_the_method": {"known_error": "In our tests on ten ionic halides to which it gave 4 to 6 eV, HSE06 was 1.1 to 2.6 eV narrower than the measured band gap."}}, "run_times": {"this_property": ["HSE06 single point with band energies, 2 runs (12 atoms): 14 s (16 k-points, bands at 6 k-points) and 15 s (12 k-points, bands at 8 k-points) on 16 vCPUs (Intel Xeon).", "r²SCAN+SOC single point with band energies (12 atoms, 3×3×3 k-mesh, with a search for the band edges over many further k-points): 15 s on 16 vCPUs (Intel Xeon).", "HSE06+SOC single point with band energies (12 atoms, 12 k-points, bands at 1 k-point): 56 s on 16 vCPUs (Intel Xeon).", "r²SCAN single point, 2 runs (12 atoms): 12 s (36 k-points) and 24 s (108 k-points) on 4 vCPUs (Intel Xeon).", "r²SCAN single point with band energies (12 atoms, 36 k-points, bands at 75 k-points): 13 s on 16 vCPUs (Intel Xeon).", "r²SCAN single point with band energies (12 atoms, 36 k-points, bands at 24 k-points): 20 s on 4 vCPUs (Intel Xeon).", "Together these used 34 vCPU-minutes."]}}